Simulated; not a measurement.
{"series": "The ions of MCl2(tmeda), in the gas", "what_changes": "the central atom, M", "about": "These values are gathered from the members' own records, and the series may have further members that aren't given here. A pair of members is compared in the methods that have both. The methods disagree on it if two put it in opposite orders, each by more than any stated margin, and it's otherwise too close to tell if one is within that margin. Signs are counted likewise. A percentage is null where the mean size is within the margin. Agreement between methods doesn't show that they're right.", "quantities": [{"quantity": "the vertical ionisation energy, in eV", "methods_and_checks": ["Single points in PySCF, in a triple-zeta basis with diffuse functions (quadruple zeta for CCSD(T)), on ωB97X-D3(BJ) structures, with a shared spin–orbit shift and, unless the value is vertical, zero-point energy. A member may never have been made. The check that follows covers only the members that are marked as within it. On 24 measured vertical ionisation energies of transition metals' compounds (d⁰ and d¹⁰ halides and oxides, metallocenes and two carbonyls), ωB97M-V is off by a mean of 0.22 eV (2.3%), which passes the limit of 5% that was set beforehand, as do its trends."], "members": [{"member": "CoCl2(tmeda)", "ωB97M-V": 8.23, "PBE0-D3(BJ)": 7.84, "r²SCAN-D4": 7.33, "B2GP-PLYP-D3(BJ)": 8.15}, {"member": "NiCl2(tmeda)", "ωB97M-V": 8.83, "PBE0-D3(BJ)": 8.42, "r²SCAN-D4": 7.91, "B2GP-PLYP-D3(BJ)": 8.82}, {"member": "PdCl2(tmeda)", "note": "ωB97M-V lies 0.38 eV outside the other functionals' range for this value, so the main value is unsure. In smaller compounds of transition metals where it did so, CCSD(T) usually lay towards the others.", "ωB97M-V": 8.45, "PBE0-D3(BJ)": 8.07, "r²SCAN-D4": 7.78, "B2GP-PLYP-D3(BJ)": 8.07}, {"member": "PtCl2(tmeda)", "ωB97M-V": 7.81, "PBE0-D3(BJ)": 7.53, "r²SCAN-D4": 7.31, "B2GP-PLYP-D3(BJ)": 7.83}], "agreement": {"margin": 0.05, "all methods": {"on_each_member's_sign": {"agree": 4, "disagree": 0}, "on_each_pair's_order": {"agree": 4, "disagree": 1, "too_close_to_tell": 1}}, "PBE0-D3(BJ) against ωB97M-V": {"on_each_member's_sign": {"agree": 4, "disagree": 0}, "on_each_pair's_order": {"agree": 6, "disagree": 0}, "mean_difference": -0.365, "mean_absolute_difference_as_percent_of_the_mean_size": 4.4, "mean_absolute_difference_in_changes_between_members_as_percent_of_their_mean_size": 12.2}, "r²SCAN-D4 against ωB97M-V": {"on_each_member's_sign": {"agree": 4, "disagree": 0}, "on_each_pair's_order": {"agree": 5, "disagree": 0, "too_close_to_tell": 1}, "mean_difference": -0.747, "mean_absolute_difference_as_percent_of_the_mean_size": 9.0, "mean_absolute_difference_in_changes_between_members_as_percent_of_their_mean_size": 45.4}, "B2GP-PLYP-D3(BJ) against ωB97M-V": {"on_each_member's_sign": {"agree": 4, "disagree": 0}, "on_each_pair's_order": {"agree": 5, "disagree": 1}, "mean_difference": -0.112, "mean_absolute_difference_as_percent_of_the_mean_size": 1.5, "mean_absolute_difference_in_changes_between_members_as_percent_of_their_mean_size": 38.7}}}, {"quantity": "the adiabatic ionisation energy, in eV", "methods_and_checks": ["Single points in PySCF, in a triple-zeta basis with diffuse functions (quadruple zeta for CCSD(T)), on ωB97X-D3(BJ) structures, with a shared spin–orbit shift and, unless the value is vertical, zero-point energy. A member may never have been made. Each ion has the lowest form that any start reached. Other isomers weren't searched for, and may lie lower. The check that follows covers only the members that are marked as within it. On 23 measured adiabatic ionisation energies of transition metals' compounds (small oxides, carbonyls, Cp compounds and three monofluorides), ωB97M-V is off by a mean of 0.22 eV (2.9%), which passes the limit of 5% that was set beforehand, as do its trends."], "members": [{"member": "CoCl2(tmeda)", "ωB97M-V": 7.96, "PBE0-D3(BJ)": 7.6, "r²SCAN-D4": 7.1, "B2GP-PLYP-D3(BJ)": 7.86}, {"member": "NiCl2(tmeda)", "note": "The doublet of NiCl2(tmeda)⁺ lies too close to its quartet to be sure of its spin. ", "ωB97M-V": 8.44, "PBE0-D3(BJ)": 8.07, "r²SCAN-D4": 7.58, "B2GP-PLYP-D3(BJ)": 8.37}, {"member": "PdCl2(tmeda)", "ωB97M-V": 8.16, "PBE0-D3(BJ)": 7.94, "r²SCAN-D4": 7.89, "B2GP-PLYP-D3(BJ)": 8.09}, {"member": "PtCl2(tmeda)", "ωB97M-V": 7.71, "PBE0-D3(BJ)": 7.44, "r²SCAN-D4": 7.25, "B2GP-PLYP-D3(BJ)": 7.62}], "agreement": {"margin": 0.05, "all methods": {"on_each_member's_sign": {"agree": 4, "disagree": 0}, "on_each_pair's_order": {"agree": 4, "disagree": 2}}, "PBE0-D3(BJ) against ωB97M-V": {"on_each_member's_sign": {"agree": 4, "disagree": 0}, "on_each_pair's_order": {"agree": 6, "disagree": 0}, "mean_difference": -0.305, "mean_absolute_difference_as_percent_of_the_mean_size": 3.8, "mean_absolute_difference_in_changes_between_members_as_percent_of_their_mean_size": 22.6}, "r²SCAN-D4 against ωB97M-V": {"on_each_member's_sign": {"agree": 4, "disagree": 0}, "on_each_pair's_order": {"agree": 4, "disagree": 2}, "mean_difference": -0.613, "mean_absolute_difference_as_percent_of_the_mean_size": 7.6, "mean_absolute_difference_in_changes_between_members_as_percent_of_their_mean_size": 90.8}, "B2GP-PLYP-D3(BJ) against ωB97M-V": {"on_each_member's_sign": {"agree": 4, "disagree": 0}, "on_each_pair's_order": {"agree": 6, "disagree": 0}, "mean_difference": -0.0825, "mean_absolute_difference_as_percent_of_the_mean_size": 1.0, "mean_absolute_difference_in_changes_between_members_as_percent_of_their_mean_size": 4.6}}}, {"quantity": "the adiabatic electron affinity, in eV", "methods_and_checks": ["Single points in PySCF, in a triple-zeta basis with diffuse functions (quadruple zeta for CCSD(T)), on ωB97X-D3(BJ) structures, with a shared spin–orbit shift and, unless the value is vertical, zero-point energy. A member may never have been made. Each ion has the lowest form that any start reached. Other isomers weren't searched for, and may lie lower. The check that follows covers only the members that are marked as within it. On 36 measured adiabatic electron affinities of transition metals' compounds (mostly oxides and carbonyls, with only two halides), ωB97M-V is off by a mean of 0.20 eV (9.8%), which passes the limit of 12% that was set beforehand, as do its trends."], "members": [{"member": "CoCl2(tmeda)", "ωB97M-V": 0.6, "PBE0-D3(BJ)": 0.46, "r²SCAN-D4": 0.62, "B2GP-PLYP-D3(BJ)": 0.72}, {"member": "NiCl2(tmeda)", "note": "NiCl2(tmeda)⁻ has 1 stretched or broken Ni–N bond (4.24 Å). So this value isn't comparable with an intact ion's.", "ωB97M-V": 1.02, "PBE0-D3(BJ)": 0.93, "r²SCAN-D4": 0.85, "B2GP-PLYP-D3(BJ)": 1.36}, {"member": "PdCl2(tmeda)", "ωB97M-V": 1.44, "PBE0-D3(BJ)": 1.26, "r²SCAN-D4": 1.14, "B2GP-PLYP-D3(BJ)": 1.18}, {"member": "PtCl2(tmeda)", "note": "PtCl2(tmeda)⁻ has 2 stretched or broken Pt–N bonds (4.54, 4.75 Å). Without the long bonds, its pieces are PtCl2 (Hirshfeld charge -0.83) and C6H16N2 (Hirshfeld charge -0.17). So this value isn't comparable with an intact ion's.", "ωB97M-V": 0.6, "PBE0-D3(BJ)": 0.59, "r²SCAN-D4": 0.56, "B2GP-PLYP-D3(BJ)": 0.31}], "agreement": {"margin": 0.05, "all methods": {"on_each_member's_sign": {"agree": 4, "disagree": 0}, "on_each_pair's_order": {"agree": 4, "disagree": 2}}, "PBE0-D3(BJ) against ωB97M-V": {"on_each_member's_sign": {"agree": 4, "disagree": 0}, "on_each_pair's_order": {"agree": 5, "disagree": 0, "too_close_to_tell": 1}, "mean_difference": -0.105, "mean_absolute_difference_as_percent_of_the_mean_size": 11.5, "mean_absolute_difference_in_changes_between_members_as_percent_of_their_mean_size": 19.0}, "r²SCAN-D4 against ωB97M-V": {"on_each_member's_sign": {"agree": 4, "disagree": 0}, "on_each_pair's_order": {"agree": 5, "disagree": 0, "too_close_to_tell": 1}, "mean_difference": -0.122, "mean_absolute_difference_as_percent_of_the_mean_size": 14.5, "mean_absolute_difference_in_changes_between_members_as_percent_of_their_mean_size": 37.1}, "B2GP-PLYP-D3(BJ) against ωB97M-V": {"on_each_member's_sign": {"agree": 4, "disagree": 0}, "on_each_pair's_order": {"agree": 4, "disagree": 1, "too_close_to_tell": 1}, "mean_difference": -0.0225, "mean_absolute_difference_as_percent_of_the_mean_size": 27.6, "mean_absolute_difference_in_changes_between_members_as_percent_of_their_mean_size": 77.2}}}, {"quantity": "the peak of the total cross section for ionisation by electrons, in Å²", "methods_and_checks": ["The binary-encounter-Bethe (BEB) model, on PySCF's Hartree–Fock orbitals with its threshold moved to DFT's ionisation energy, or on G₀W₀'s levels from ωB97X-D3(BJ). Both have core potentials beyond Ne. On 1 measured peak cross section of a transition metal's compound, BEB on Hartree–Fock's levels is off by 0.30 Å² (2.0%), but that is too few to judge."], "members": [{"member": "CoCl2(tmeda)", "BEB on Hartree–Fock's levels": 28.2, "BEB on G₀W₀'s levels": 31.8}, {"member": "NiCl2(tmeda)", "BEB on Hartree–Fock's levels": 27.9, "BEB on G₀W₀'s levels": 31.6}, {"member": "PdCl2(tmeda)", "BEB on Hartree–Fock's levels": 30.9, "BEB on G₀W₀'s levels": 36.8}, {"member": "PtCl2(tmeda)", "BEB on Hartree–Fock's levels": 32.3, "BEB on G₀W₀'s levels": 38.4}], "agreement": {"BEB on G₀W₀'s levels against BEB on Hartree–Fock's levels": {"on_each_member's_sign": {"agree": 4, "disagree": 0}, "on_each_pair's_order": {"agree": 6, "disagree": 0}, "mean_difference": 4.83, "mean_absolute_difference_as_percent_of_the_mean_size": 16.2, "mean_absolute_difference_in_changes_between_members_as_percent_of_their_mean_size": 61.0}}}, {"quantity": "the mean static electronic polarisability, in Å³", "methods_and_checks": ["ωB97M-V without its VV10 term, in PySCF, with all electrons in x2c-TZVPPall and diffuse functions. The polarisability is the electronic part alone, from the dipole in small static fields. The check that follows covers only the members that are marked as within it. On 16 measured polarisabilities (of hydrides, halides, three metallocenes and OsO4), ωB97M-V is off by a mean of 0.31 Å³ (3.6%), which passes the limit of 6% that was set beforehand, as do its trends."], "members": [{"member": "CoCl2(tmeda)", "ωB97M-V": 21.4}, {"member": "NiCl2(tmeda)", "ωB97M-V": 21.3}, {"member": "PdCl2(tmeda)", "ωB97M-V": 23.1}, {"member": "PtCl2(tmeda)", "ωB97M-V": 23.1}]}]}